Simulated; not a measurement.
{"formula": "NaTiSn(PO4)3", "space_group": "R3c", "property": "orbital make-up of the electronic states", "method": {"name": "r²SCAN, with Löwdin's projections of the states", "program": "our DFT code", "known_error": "In our tests on 61 crystals, our DFT code and VASP agreed within 0.05 eV on a centre and 1 point on a share nine times in ten, but another choice of orbitals often changes a share by 10 to 60% of itself, and typically moves a centre by 0.1 eV, or by 0.3 for an early metal's d and 0.7 for a metal's p."}, "notes": ["Our DFT code projects the states on free atoms' orbitals, made orthogonal by Löwdin's method, and our own script averages over energy, so counts and shares are approximate.", "A shell's centre is the mean energy of the middle 80% of its filled states, over all its element's atoms, and its marks are the means around their 10% and 90% points. Its count includes its share of the bonds, so a formally empty shell has one too.", "What a shell has below the lowest energy that is counted, as in the 2s bands of N, O and F, is left out, so its count can be short.", "Energies are from the valence-band top, and states are counted down to −12 eV, or −17 for Sn 5s. A shell may have gaps between its marks, so its centre is a mean and needn't be a level. Weight in a distant band can pull a mark far out, and the centre too.", "The shares of the highest filled and the lowest empty state are means over any states that are degenerate with them. Those within 0.3 eV can differ, since a flatter band nearby can outweigh that state.", "The rest of the states lies in shells that aren't named, such as most elements' outer s, or in no orbital, as between the atoms. Most metals' empty p shells aren't projected on, so their neighbours' counts and shares take in part of that weight.", "These states are calculated without spin–orbit coupling, which would split Sn 5p.", "The remaining notes are on the crystal's structure and ground state.", "In a wide-gap oxide of Ti, V, Nb, Ta, Mo or W, the gap in r²SCAN is typically 0 to 15% below the measured edge of absorption, by our tests."], "structure": {"cell": {"a": 8.605, "c": 21.993}, "sites": [["Na", "6a", 0, 0, -0.0002], ["Ti", "6a", 0, 0, 0.1434], ["Sn", "6a", 0, 0, 0.3535], ["P", "18b", 0.0035, 0.2923, 0.2485], ["O", "18b", 0.0146, 0.1882, 0.9126], ["O", "18b", 0.0174, 0.1946, 0.1921], ["O", "18b", 0.1478, 0.4582, 0.9732], ["O", "18b", 0.1752, 0.4756, 0.2525]], "relaxed_in": "r²SCAN", "starting_structure": "a calculated one from the Materials Project"}, "values": {"filled_shells": {"Ti 3d": {"electrons_per_atom": 1.9, "centre_eV": -3.99, "lower_mark_eV": -7.2, "upper_mark_eV": -1.3}, "Sn 5s": {"electrons_per_atom": 0.5, "centre_eV": -8.77, "lower_mark_eV": -10.0, "upper_mark_eV": -4.5}, "Sn 5p": {"electrons_per_atom": 0.9, "centre_eV": -6.07, "lower_mark_eV": -8.5, "upper_mark_eV": -2.6}, "P 3p": {"electrons_per_atom": 1.0, "centre_eV": -5.26, "lower_mark_eV": -6.8, "upper_mark_eV": -2.6}, "O 2p": {"electrons_per_atom": 5.0, "centre_eV": -2.95, "lower_mark_eV": -6.8, "upper_mark_eV": -0.6}}, "shares_within_0.3_eV_of_the_valence_band_top_percent": {"O 2p": 99, "the rest": 1}, "shares_within_0.3_eV_of_the_conduction_band_bottom_percent": {"Ti 3d": 81, "O 2p": 14, "P 3p": 2, "the rest": 3}, "shares_of_the_highest_filled_state_percent": {"O 2p": 99, "the rest": 1}, "shares_of_the_lowest_empty_state_percent": {"Ti 3d": 82, "O 2p": 12, "P 3p": 2, "the rest": 4}}, "ground_state": {"method": "r²SCAN", "program": "our DFT code", "energy_above_hull_meV_per_atom": 4, "magnetic_order": "none"}, "run_times": {"this_property": ["Our DFT code, r²SCAN single point with density of states (36 atoms, 4×4×4 k-mesh, 8×8×8 k-mesh for the density of states): 2.9 min on 16 vCPUs (Intel Xeon)."]}}